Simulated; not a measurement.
{"formula": "Li4Ti3V3Sb2O16", "space_group": "P1", "property": "orbital make-up of the electronic states", "method": {"name": "r²SCAN+U (U = 1.4 eV on Ti and 1 eV on V), with Löwdin's projections of the states", "program": "our DFT code", "known_error": "In our tests on eleven compounds of Cr to Ni, VASP's U, which acts on other orbitals than our DFT code's, gave the d states 1 to 9 points more of the valence edge, in one made the lowest empty state another band's, and moved the d states' centre up by up to 0.4 eV and the anion's p down by up to 0.6 in the five where those were compared, while another choice of orbitals often changes a share by 10 to 60% of itself."}, "notes": ["Our DFT code projects the states on free atoms' orbitals, made orthogonal by Löwdin's method, and our own script averages over energy, so counts and shares are approximate.", "A shell's centre is the mean energy of the middle 80% of its filled states, over all its element's atoms, and its marks are the means around their 10% and 90% points. Its count includes its share of the bonds, so a formally empty shell has one too.", "What a shell has below the lowest energy that is counted, as in the 2s bands of N, O and F, is left out, so its count can be short.", "Energies are from the valence-band top, and states are counted down to −12 eV, or −17 for Sb 5s. A shell may have gaps between its marks, so its centre is a mean and needn't be a level. Weight in a distant band can pull a mark far out, and the centre too.", "The U lowers the filled states of the shell that it acts on and raises the empty ones, so these figures depend on its size.", "The shares of the highest filled and the lowest empty state are means over any states that are degenerate with them. Those within 0.3 eV can differ, since a flatter band nearby can outweigh that state.", "The rest of the states lies in shells that aren't named, such as most elements' outer s, or in no orbital, as between the atoms. Most metals' empty p shells aren't projected on, so their neighbours' counts and shares take in part of that weight.", "These states are calculated without spin–orbit coupling, which would split Sb 5p.", "The remaining notes are on the crystal's structure and ground state.", "In our tests on oxides, the gap in r²SCAN with a U missed measured ones by 0.5 eV on average, and was about as often too wide as too narrow.", "r²SCAN+U can choose the wrong magnetic order, or give one to a crystal that really has none."], "caution": "The crystal's structure or ground state is in some doubt; see the notes after the results.", "structure": {"cell": {"a": 5.896, "b": 5.918, "c": 10.588, "alpha": 90.4, "beta": 90.09, "gamma": 119.77}, "sites": [["Li", "1a", 0, 0, 0], ["Li", "1a", 0.0042, 0.0059, 0.4972], ["Li", "1a", 0.3368, 0.6662, 0.3882], ["Li", "1a", 0.6743, 0.3388, 0.8904], ["Ti", "1a", 0.1744, 0.8278, 0.7279], ["Ti", "1a", 0.6599, 0.8269, 0.7284], ["Ti", "1a", 0.8334, 0.6626, 0.2309], ["V", "1a", 0.1767, 0.3466, 0.7203], ["V", "1a", 0.3493, 0.1793, 0.2183], ["V", "1a", 0.8168, 0.1711, 0.2247], ["Sb", "1a", 0.3333, 0.6632, 0.0251], ["Sb", "1a", 0.6699, 0.3336, 0.5241], ["O", "1a", 0.0006, 0.9946, 0.817], ["O", "1a", 0.019, 0.5182, 0.8157], ["O", "1a", 0.153, 0.3102, 0.1169], ["O", "1a", 0.1663, 0.8498, 0.1135], ["O", "1a", 0.317, 0.1598, 0.6131], ["O", "1a", 0.3479, 0.6892, 0.6184], ["O", "1a", 0.4953, 0.9839, 0.8203], ["O", "1a", 0.5061, 0.5175, 0.816], ["O", "1a", 0.5182, 0.5016, 0.317], ["O", "1a", 0.5278, 0.0183, 0.3153], ["O", "1a", 0.6886, 0.3523, 0.1157], ["O", "1a", 0.6913, 0.8494, 0.1111], ["O", "1a", 0.8486, 0.1602, 0.6133], ["O", "1a", 0.8495, 0.6932, 0.6104], ["O", "1a", 0.9861, 0.4958, 0.319], ["O", "1a", 0.999, 0.0019, 0.3154]], "relaxed_in": "r²SCAN+U (U = 1.4 eV on Ti and 1 eV on V)", "starting_structure": "a calculated one from the Materials Project"}, "values": {"filled_shells": {"Ti 3d": {"electrons_per_atom": 1.9, "centre_eV": -4.8, "lower_mark_eV": -6.1, "upper_mark_eV": -2.6}, "V 3d": {"electrons_per_atom": 3.1, "centre_eV": -2.82, "lower_mark_eV": -5.9, "upper_mark_eV": -0.1}, "Sb 5s": {"electrons_per_atom": 1.6, "centre_eV": -6.59, "lower_mark_eV": -9.6, "upper_mark_eV": -1.0}, "Sb 5p": {"electrons_per_atom": 1.4, "centre_eV": -5.15, "lower_mark_eV": -6.6, "upper_mark_eV": -1.5}, "O 2p": {"electrons_per_atom": 5.0, "centre_eV": -4.19, "lower_mark_eV": -6.0, "upper_mark_eV": -2.5}}, "shares_within_0.3_eV_of_the_valence_band_top_percent": {"V 3d": 69, "O 2p": 22, "Ti 3d": 3, "Sb 5p": 2, "Sb 5s": 2, "the rest": 2}, "shares_within_0.3_eV_of_the_conduction_band_bottom_percent": {"V 3d": 77, "O 2p": 16, "Ti 3d": 3, "Sb 5p": 1, "the rest": 2}, "shares_of_the_highest_filled_state_percent": {"V 3d": 70, "O 2p": 23, "Sb 5p": 2, "Ti 3d": 2, "Sb 5s": 2, "the rest": 2}, "shares_of_the_lowest_empty_state_percent": {"V 3d": 75, "O 2p": 16, "Ti 3d": 4, "Sb 5p": 2, "Sb 5s": 1, "the rest": 2}}, "ground_state": {"method": "r²SCAN+U", "program": "our DFT code", "energy_above_hull_meV_per_atom": 65, "magnetic_order": "antiferromagnetic"}, "notes_on_the_results": {"notes": ["The remaining notes are on the crystal's structure and ground state.", "The electrons with a U may settle in several states, and this is the lowest that a search found in this cell."]}, "run_times": {"this_property": ["Our DFT code, r²SCAN+U single point with density of states (56 atoms, 45 k-points, 360-point k-mesh for the density of states, spin-polarised): 15 min on 16 vCPUs (AMD EPYC)."]}}